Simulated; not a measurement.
{"formula": "CsCaHgBr5", "space_group": "C2/c", "property": "electric field gradients and quadrupole couplings", "method": {"name": "r²SCAN+rVV10", "program": "dft", "known_error": "These runs use's own PAW data, which differ from the ground state's."}, "notes": ["The gradients are for atoms at rest. Vzz is the tensor's principal value of largest size. A coupling is the size of eQVzz/h, for the isotope's tabulated quadrupole moment Q (Stone, IAEA, INDC(NDS)-0833, 2021). A site's number counts its element's sites in the structure's order.", "Spin–orbit coupling is left out, which can move the gradients at and beside Hg. In our tests it moved some heavy elements' by next to nothing, and Bi's in Bi₂Se₃ by over half.", "We haven't compared a gradient at Hg with measurement, so the known error doesn't cover it.", "The remaining notes are on the crystal's structure and ground state.", "The gap of a halide in r²SCAN+rVV10 is typically 25 to 35% too narrow, by our tests.", "With spin–orbit coupling a gap in r²SCAN+rVV10 is usually too narrow, so it needn't be nearer the real one than the gap without."], "structure": {"cell": {"a": 9.532, "b": 12.741, "c": 10.418, "beta": 111.11}, "sites": [["Cs", "4e", 0, 0.3524, 0.25], ["Ca", "4a", 0, 0, 0], ["Hg", "4e", 0, 0.6856, 0.25], ["Br", "4e", 0, 0.0751, 0.25], ["Br", "8f", 0.1162, 0.2092, 0.5954], ["Br", "8f", 0.1915, 0.4261, 0.9568]], "relaxed_in": "r²SCAN+rVV10", "starting_structure": "a calculated one from the Alexandria database"}, "values": {"sites": {"Cs": {"Vzz_1e21_V_per_m2": 5.7, "asymmetry": 0.36, "isotope": "133Cs", "quadrupole_coupling_size_MHz": 0.473, "highest_NQR_line_MHz": 0.1}, "Ca": {"Vzz_1e21_V_per_m2": -2.41, "asymmetry": 0.33, "isotope": "43Ca", "quadrupole_coupling_size_MHz": 2.37, "highest_NQR_line_MHz": 0.503}, "Hg": {"Vzz_1e21_V_per_m2": -10.9, "asymmetry": 0.02, "Vzz_axis": "along c", "isotope": "201Hg", "quadrupole_coupling_size_MHz": 102, "highest_NQR_line_MHz": 51.1}, "Br1": {"Vzz_1e21_V_per_m2": 7.02, "asymmetry": 0.37, "isotope": "79Br", "quadrupole_coupling_size_MHz": 52.4, "highest_NQR_line_MHz": 26.8}, "Br2": {"Vzz_1e21_V_per_m2": 28.4, "asymmetry": 0.24, "isotope": "79Br", "quadrupole_coupling_size_MHz": 212, "highest_NQR_line_MHz": 107}, "Br3": {"Vzz_1e21_V_per_m2": 28.3, "asymmetry": 0.21, "isotope": "79Br", "quadrupole_coupling_size_MHz": 211, "highest_NQR_line_MHz": 106}}}, "ground_state": {"method": "r²SCAN+rVV10", "program": "dft", "energy_above_hull_meV_per_atom": 48, "magnetic_order": "none"}, "run_times": {"this_property": ["r²SCAN+rVV10 single point with electric field gradients (16 atoms, 84 k-points): 37 s on 4 vCPUs (Intel Xeon)."]}}